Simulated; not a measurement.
{"title": "Ligand's swap with surface hydrogen, on Si(100)-(2×1), with one H on each dimer atom: SiMe₃(NMe₂) swaps NMe₂ for the hydrogen of Si–H", "sort": "ligand's swap with surface hydrogen", "process": "Steps of this sort occur in area-selective deposition. These molecules and this surface are one of many combinations that were calculated for comparison, and need not be a working process.", "equation": "Si–H* + SiMe₃(NMe₂) → Si–NMe₂* + SiHMe₃", "notation": "A star marks what is bound to the surface. Me is methyl and NMe₂ is dimethylamido.", "surface": "Si(100)-(2×1), with one H on each dimer atom", "molecules": ["SiMe₃(NMe₂), (dimethylamino)trimethylsilane (DMATMS)"], "series": [{"series": "on several surfaces: SiMe₃(NMe₂) swaps NMe₂ for the hydrogen of X–H", "what_changes": "the surface", "here": "Si(100)-(2×1), with one H on each dimer atom"}, {"series": "on Si(100)-(2×1), with one H on each dimer atom: SiMe₃L swaps L for the hydrogen of Si–H", "what_changes": "the ligand L", "here": "NMe₂"}, {"series": "on Si(100)-(2×1), with one H on each dimer atom: a precursor of Si swaps NMe₂ for the hydrogen of Si–H", "what_changes": "the rest of the precursor", "here": "SiMe₃(NMe₂)"}], "method": {"slab": "The slab was cut from the bulk crystal, with 7 atomic layers and an H-capped back. The lowest 2 layers and their H are held. The cell has r²SCAN+rVV10's own lattice constants. This is the flat monohydride, whereas a wafer that was last cleaned in HF is rougher and richer in H. For this record DFT relaxed all but the 32 held atoms of the slab's 80 (Si₅₆H₂₄), in a periodic cell of 10.87 by 10.87 Å at 90° (1.18 nm²) that is 27.5 Å high.", "dft": "Plane-wave PAW DFT in our DFT code, with a cutoff of 510 eV (around which the plane waves fade out), a 2×2 mesh of k-points shifted from Γ by 0.5 and 0.5 of a step, Gaussian smearing of 0.01 eV and a dipole correction. Each gas is one molecule in a box, at the same cutoff. Structures were converged on r²SCAN+rVV10's own forces, to 0.03 eV/Å unless a doubt says otherwise, by our optimiser, in which a learned potential only chooses the next point. Each energy is then a single point with a search for lower electronic states, magnetic ones included. The values in HSE06-D3(BJ), rev-vdW-DF2, RPBE and ωB97M-V are such single points on r²SCAN+rVV10's structures, and not those methods' own minima or saddles. RPBE has no dispersion term, so can put a state that dispersion binds, as it does a large adsorbed molecule, far too high.", "search": "Paths were searched with the potential PET-MAD (PET-MAD-S 1.6, learned from r²SCAN without spin), with D3(BJ) added. From 1 choice of reacting atoms it relaxed 160 poses with the bonds half made, tried to climb from 32 of them to saddles, and drove the bonds from 52 other starts, and found 0 paths. A second learned potential made 139 further searches for saddles and relaxed 200 poses of the adsorbed gas. The path that is given began as the second potential's proposal. One of the lowest paths was then tried in DFT. Each saddle has a negative curvature in DFT, and was followed down on both sides. A lower path, or another reaction altogether, may exist. Any barrier between the gas and the path's start wasn't searched for in DFT.", "clusters": "A value “on a cluster” is the slab's in ωB97M-V, plus the named method's less ωB97M-V's on C5H25NSi5, which is cut from each structure around the reacting atoms, with H on its 8 cut bonds. A gas is its own cluster. Those runs are our DFT code's, all-electron and scalar-relativistic, with the functionals in x2c-TZVPPall with added diffuse functions, and with no counterpoise correction. CCSD(T) is on restricted Hartree–Fock orbitals, with a frozen core and frozen natural orbitals, in x2c-TZVPPall, and MP2 adds the step to x2c-QZVPPall with diffuse functions, without extrapolating. Whatever the cluster leaves out, such as most of a molecule's binding by dispersion, stays the hybrid's.", "warnings": "The optimiser's points go through the program's interface for dynamics, which can warn of a trajectory's energy whenever the search jumps to an unrelated structure. A real change of electronic state at a given structure shows against its single point, and is then listed as a doubt."}, "known_errors": ["This sort of step hasn't been checked against measurements. Where 17 of our saddles' energies from the gas were set against experiments, mostly for small molecules on silicon and metals, r²SCAN+rVV10 was off by 0.38 eV on average (70% of their mean size), and too low in 16. On the same structures the error was 0.30 eV (55%) in rev-vdW-DF2, 0.28 eV (51%) in RPBE.", "In 97 random steps of this kind, searched with one potential, a second search with twice the tries found a path more than 0.1 eV lower, or one with no barrier, in 16, where barriers averaged 0.9 eV. Three slower ones hadn't ended, and neither search can find a mechanism that wasn't among its routes.", "On our structures, mostly of non-metals, VASP's single points repeated 133 of r²SCAN+rVV10's barriers to 0.008 eV on average (1% of their mean size), and 159 reaction energies to 0.012 eV (1%). A finer k-mesh moved such values by under 0.01 eV on average (under 1%), and by 0.17 eV at most.", "Energies are electronic ones, extrapolated to no smearing, with no zero-point, thermal or entropy terms and no spin–orbit coupling. They hold for this slab and coverage, and the slab's size wasn't varied for this case."], "reacting_bonds": {"site_and_mechanism": "at a SiH bonded to three Si", "bonds_to_form": ["Si55–N95", "Si81–H79"], "bonds_to_break": ["Si55–H79"], "bonds_free_to_break_or_stay": ["Si81–N95"]}, "outcome": "One saddle was found on the path.", "values": [{"quantity": "barrier", "definition": "The energy of the saddle less that of the path's start.", "eV": null}, {"quantity": "saddle's energy from the gas", "definition": "The energy of the saddle less that of the reactants apart. It's negative where the saddle lies below the gas's level.", "eV": null}, {"quantity": "reverse barrier", "definition": "The energy of the saddle less that of the path's end.", "eV": null}, {"quantity": "largest rise", "definition": "Each method's own largest rise from one state to a later one, between the reactants and the products, among the states that it calculated. In r²SCAN+rVV10 it's from the path's start to the saddle.", "eV": null}, {"quantity": "adsorption energy", "definition": "The energy of the path's start less that of the reactants apart. It's negative where the gas binds, before it reacts. Only places near the reacting sites were searched.", "eV": {"r²SCAN+rVV10": -0.43, "CCSD(T) on a cluster": -0.51, "HSE06-D3(BJ)": -0.56, "rev-vdW-DF2": -0.45, "RPBE": 0.32, "ωB97M-V": -0.52}, "agreement": "The slab's 4 methods with dispersion agree on the sign, and span 0.13 eV, or 30% of r²SCAN+rVV10's value. RPBE, without dispersion, has the opposite sign to r²SCAN+rVV10."}, {"quantity": "reaction energy", "definition": "The energy of the products apart less that of the reactants apart. It's negative where the step releases energy. The surface after was relaxed from this path's end, and may not be in its lowest form.", "eV": {"r²SCAN+rVV10": -0.03, "CCSD(T) on a cluster": -0.05, "HSE06-D3(BJ)": -0.09, "rev-vdW-DF2": -0.07, "RPBE": 0.19, "ωB97M-V": -0.05}, "agreement": "The slab's 4 methods with dispersion agree on the sign, and span 0.06 eV."}, {"quantity": "reaction energy before anything leaves", "definition": "The energy of the path's end less that of the reactants apart.", "eV": {"r²SCAN+rVV10": -0.31, "CCSD(T) on a cluster": -0.41, "HSE06-D3(BJ)": -0.47, "rev-vdW-DF2": -0.35, "RPBE": 0.42, "ωB97M-V": -0.42}, "agreement": "The slab's 4 methods with dispersion agree on the sign, and span 0.16 eV, or 52% of r²SCAN+rVV10's value. RPBE, without dispersion, has the opposite sign to r²SCAN+rVV10."}, {"quantity": "desorption energy of what leaves", "definition": "The energy of the products apart less that of the path's end. It includes the surface's relaxation afterwards, and no barrier to it was searched for.", "eV": {"r²SCAN+rVV10": 0.29, "CCSD(T) on a cluster": 0.36, "HSE06-D3(BJ)": 0.38, "rev-vdW-DF2": 0.28, "RPBE": -0.23, "ωB97M-V": 0.36}, "agreement": "The slab's 4 methods with dispersion agree on the sign, and span 0.10 eV, or 34% of r²SCAN+rVV10's value. RPBE, without dispersion, has the opposite sign to r²SCAN+rVV10."}], "notes": ["A separate search over sites and conformers found no product of this equation alone that lies more than 0.05 eV below this path's.", "No rate is given, since the barrier or the vibrations that were calculated don't support one."], "states": {"about": "All of these are r²SCAN+rVV10's, unless a key names another method. An atom's number is its place in the cell, and a bonded neighbour is any atom within about 1.3 times the sum of the covalent radii, which at a saddle can be a mere contact. Energies count from the surface before the step, with any arriving gas far away. An imaginary wavenumber is from DFT's curvature along a direction that the optimiser's model gave, so its size is a lower limit. Stiff vibrations are the harmonic ones above 1300 cm⁻¹, of the atoms around the reacting bonds alone. Bader's charges are left out where their basins were doubtful, and on a slab with covalent bonds between like atoms, where their signs can mislead. Löwdin's are on another scale, and are too positive by the electrons that their orbitals miss, as their mean shows. A slab's gap and edges are those of the whole thin slab at its k-points, surface states and underside included, so they aren't the material's own. Those points omit Γ, so they can overstate even the slab's gap, and serve only to compare states. Where a molecule has no bound empty level, its LUMO is a state of its box. The dipole is the whole cell's, and is positive where its positive end is on top.", "in_order": [{"state": "the surface before the step", "is": "a minimum", "lengths_Å": {"Si55–H79": 1.49}, "stiff_vibrations_per_cm": [2159], "bonded_neighbours_Å": {"Si55": "H79 1.49, Si42 2.36, Si47 2.36, Si54 2.41", "H79": "Si55 1.49"}, "loewdin_charges_e": {"Si55": 0.15, "H79": -0.04, "mean of all atoms": 0.04}, "gap_eV": {"r²SCAN+rVV10": 1.69, "HSE06-D3(BJ)": 2.12}, "band_edges_from_the_vacuum_eV": {"r²SCAN+rVV10": {"highest_filled": -5.24, "lowest_empty": -3.56}, "HSE06-D3(BJ)": {"highest_filled": -5.49, "lowest_empty": -3.37}}, "dipole_e_Å": 0.04}, {"state": "the arriving gas", "is": "a molecule of SiC₅H₁₅N", "lengths_Å": {"Si81–N95": 1.73}, "bonded_neighbours_Å": {"Si81": "N95 1.73, C86 1.87, C82 1.87, C90 1.88", "N95": "C96 1.45, C94 1.45, Si81 1.73"}, "loewdin_charges_e": {"Si81": 1.33, "N95": -0.48, "mean of all atoms": 0.03}, "homo_lumo_gap_eV": {"r²SCAN+rVV10": 4.76, "HSE06-D3(BJ)": 5.12}}, {"state": "the path's start", "is": "a minimum", "energy_eV": -0.43, "lengths_Å": {"Si55–N95": 3.76, "Si81–H79": 2.98, "Si55–H79": 1.49, "Si81–N95": 1.73}, "stiff_vibrations_per_cm": [2147], "bonded_neighbours_Å": {"Si55": "H79 1.49, Si42 2.35, Si47 2.35, Si54 2.41", "H79": "Si55 1.49", "Si81": "N95 1.73, C86 1.87, C90 1.87, C82 1.87", "N95": "C94 1.44, C96 1.44, Si81 1.73"}, "loewdin_charges_e": {"Si55": 0.13, "H79": -0.05, "Si81": 1.32, "N95": -0.47, "mean of all atoms": 0.04}, "gap_eV": {"r²SCAN+rVV10": 1.59, "HSE06-D3(BJ)": 2.12}, "dipole_e_Å": 0.16}, {"state": "the saddle", "is": "a saddle", "energy_eV": 1.13, "lengths_Å": {"Si55–N95": 1.86, "Si81–H79": 1.6, "Si55–H79": 2.13, "Si81–N95": 2.18}, "angles_deg": {"H79–Si55–N95": 69, "Si81–N95–Si55": 102, "Si55–H79–Si81": 114, "N95–Si81–H79": 71}, "imaginary_wavenumber_per_cm": 168, "stiff_vibrations_per_cm": [1565], "bonded_neighbours_Å": {"Si55": "N95 1.86, Si42 2.38, Si47 2.39, Si54 2.45", "H79": "Si81 1.60", "Si81": "H79 1.60, C86 1.88, C90 1.91, C82 1.92, N95 2.18", "N95": "C94 1.47, C96 1.48, Si55 1.86, Si81 2.18"}, "loewdin_charges_e": {"Si55": 0.44, "H79": -0.22, "Si81": 1.09, "N95": -0.39, "mean of all atoms": 0.04}, "gap_eV": {"r²SCAN+rVV10": 1.66, "HSE06-D3(BJ)": 2.09}, "dipole_e_Å": 0.25}, {"state": "the path's end", "is": "a minimum", "energy_eV": -0.31, "lengths_Å": {"Si55–N95": 1.73, "Si81–H79": 1.49, "Si55–H79": 4.75, "Si81–N95": 4.81}, "stiff_vibrations_per_cm": [2165], "bonded_neighbours_Å": {"Si55": "N95 1.73, Si47 2.35, Si42 2.39, Si54 2.41", "H79": "Si81 1.49", "Si81": "H79 1.49, C82 1.87, C90 1.87, C86 1.87", "N95": "C94 1.45, C96 1.45, Si55 1.73"}, "loewdin_charges_e": {"Si55": 0.5, "H79": -0.15, "Si81": 1.06, "N95": -0.44, "mean of all atoms": 0.04}, "gap_eV": {"r²SCAN+rVV10": 1.59, "HSE06-D3(BJ)": 2.05}, "dipole_e_Å": 0.32}, {"state": "the surface after the step", "is": "a minimum", "lengths_Å": {"Si55–N95": 1.73}, "bonded_neighbours_Å": {"Si55": "N95 1.73, Si47 2.36, Si42 2.39, Si54 2.41", "N95": "C94 1.45, C96 1.45, Si55 1.73"}, "loewdin_charges_e": {"Si55": 0.5, "N95": -0.44, "mean of all atoms": 0.04}, "gap_eV": {"r²SCAN+rVV10": 1.59, "HSE06-D3(BJ)": 2.05}, "band_edges_from_the_vacuum_eV": {"r²SCAN+rVV10": {"highest_filled": -4.87, "lowest_empty": -3.28}, "HSE06-D3(BJ)": {"highest_filled": -5.16, "lowest_empty": -3.11}}, "dipole_e_Å": 0.23}, {"state": "the leaving gas", "is": "a molecule of SiC₃H₁₀", "lengths_Å": {"Si81–H79": 1.49}, "stiff_vibrations_per_cm": [2172], "bonded_neighbours_Å": {"H79": "Si81 1.49", "Si81": "H79 1.49, C90 1.87, C86 1.87, C82 1.87"}, "loewdin_charges_e": {"H79": -0.13, "Si81": 1.09, "mean of all atoms": 0.04}, "homo_lumo_gap_eV": {"r²SCAN+rVV10": 7.37, "HSE06-D3(BJ)": 7.67}}]}, "structures": {"about": "Positions in Å of the reacting groups and the atoms that hold them, with the vacuum along +z. The slab is periodic in its plane, so two bonded atoms may be printed a cell apart. The minima and saddles are r²SCAN+rVV10's.", "the path's start": "Si42 6.87 9.43 13.72; Si47 9.59 12.15 13.72; Si54 10.37 8.66 14.93; Si55 8.67 10.36 14.94; H79 8.29 10.74 16.33; Si81 7.16 11.86 18.85; C82 6.76 12.23 20.64; H83 6.42 11.33 21.16; H84 7.64 12.60 21.17; H85 5.98 12.99 20.73; C86 7.76 13.43 18.03; H87 6.97 14.19 18.07; H88 8.02 13.27 16.98; H89 8.63 13.86 18.53; C90 5.60 11.24 18.01; H91 5.77 11.01 16.96; H92 4.83 12.00 18.07; H93 5.20 10.34 18.49; C94 9.81 10.95 18.67; N95 8.39 10.65 18.68; C96 8.13 9.23 18.72; H97 9.99 12.02 18.64; H98 10.30 10.50 17.79; H99 10.32 10.54 19.56; H100 7.06 9.03 18.73; H101 8.58 8.75 19.60; H102 8.55 8.73 17.83", "the saddle": "Si42 6.92 9.43 13.79; Si47 9.56 12.13 13.83; Si54 10.43 8.60 14.86; Si55 8.69 10.31 15.12; H79 6.94 11.20 15.93; Si81 7.10 11.71 17.44; C82 7.44 11.41 19.30; H83 6.98 10.50 19.69; H84 8.48 11.44 19.63; H85 6.94 12.24 19.80; C86 7.86 13.40 17.16; H87 7.31 14.16 17.72; H88 7.87 13.72 16.11; H89 8.90 13.42 17.52; C90 5.20 11.62 17.65; H91 4.66 11.77 16.73; H92 4.83 12.31 18.41; H93 4.96 10.61 18.00; C94 10.08 10.71 17.52; N95 8.76 10.37 16.97; C96 8.31 9.07 17.53; H97 10.39 11.69 17.16; H98 10.84 9.97 17.25; H99 10.02 10.75 18.61; H100 7.27 8.89 17.26; H101 8.39 9.10 18.61; H102 8.92 8.24 17.16", "the path's end": "Si42 6.89 9.46 13.76; Si47 9.59 12.15 13.71; Si54 10.38 8.65 14.93; Si55 8.71 10.39 14.99; H79 4.76 11.43 17.43; Si81 4.26 11.82 18.78; C82 3.71 10.27 19.66; H83 2.91 9.76 19.11; H84 4.53 9.56 19.77; H85 3.33 10.50 20.66; C86 5.66 12.64 19.71; H87 5.32 12.93 20.71; H88 6.00 13.54 19.20; H89 6.51 11.97 19.83; C90 2.84 13.02 18.59; H91 3.11 13.88 17.98; H92 2.53 13.40 19.57; H93 1.97 12.55 18.13; C94 8.02 12.23 16.96; N95 8.46 10.89 16.63; C96 8.09 9.92 17.64; H97 8.34 12.94 16.19; H98 8.46 12.55 17.91; H99 6.93 12.29 17.05; H100 8.45 8.92 17.37; H101 7.00 9.86 17.78; H102 8.55 10.19 18.60"}, "run_times": ["search for the step's paths with the learned potential PET-MAD and D3(BJ) (102 atoms): 5,730 s on 16 vCPUs (AMD EPYC).", "first guesses at the step's saddles with the learned potential PET-MAD and D3(BJ) (102 atoms): 304 s on 16 vCPUs (AMD EPYC).", "searches for saddles and their ends with a learned potential, and not DFT, 3 runs (102 atoms): 12 to 403 s each on one shared H100.", "turning groups about their bonds, with no energies: 4 s on 4 vCPUs (Intel Xeon).", "relaxations with a learned potential, and not DFT, 2 runs (88 to 102 atoms): 17 to 31 s each on one shared H100.", "checks of the proposed structures with the learned potential PET-MAD and D3(BJ), 2 runs (102 atoms): 50 to 123 s each on 8 vCPUs (AMD EPYC, Intel Xeon).", "r²SCAN+rVV10 relaxation in our DFT code, with the learned potential PET-MAD choosing the steps, 7 runs (80 to 102 atoms): 26 to 85 s each on 16 vCPUs (AMD EPYC).", "r²SCAN+rVV10 single point in our DFT code, with a search for lower electronic states, 10 runs (80 to 102 atoms): 51 to 90 s each on 16 vCPUs (AMD EPYC).", "r²SCAN+rVV10 relaxation of a molecule in our DFT code, with the learned potential PET-MAD choosing the steps, 2 runs (14 to 22 atoms): 36 to 56 s each on 8 vCPUs (AMD EPYC, Intel Xeon).", "r²SCAN+rVV10 single point of a molecule in our DFT code, with a search for lower electronic states, 2 runs (14 to 22 atoms): 35 to 47 s each on 8 vCPUs (AMD EPYC).", "r²SCAN+rVV10 search for saddles and their ends in our DFT code, with the learned potential PET-MAD choosing the steps (102 atoms): 548 s on 16 vCPUs (AMD EPYC).", "search for the lowest product with the learned potential PET-MAD and D3(BJ) (102 atoms): 197 s on 16 vCPUs (Intel Xeon).", "rev-vdW-DF2 single point of a molecule in our DFT code, with a search for lower electronic states, 2 runs (14 to 22 atoms): 20 to 31 s each on 8 vCPUs (AMD EPYC).", "RPBE single point of a molecule in our DFT code, with a search for lower electronic states, 2 runs (14 to 22 atoms): 12 to 17 s each on 8 vCPUs (AMD EPYC).", "HSE06-D3(BJ) single point of a molecule in our DFT code, with a search for lower electronic states (22 atoms): 12 s on one H200.", "ωB97M-V single point of a molecule in our DFT code, with a search for lower electronic states (22 atoms): 13 s on one H200.", "HSE06-D3(BJ) single point of a molecule in our DFT code, with a search for lower electronic states (14 atoms): 39 s on 8 vCPUs (AMD EPYC).", "ωB97M-V single point of a molecule in our DFT code, with a search for lower electronic states (14 atoms): 123 s on 8 vCPUs (AMD EPYC).", "rev-vdW-DF2 single point in our DFT code, with a search for lower electronic states (80 atoms): 31 s on 16 vCPUs (AMD EPYC).", "RPBE single point in our DFT code, with a search for lower electronic states (80 atoms): 25 s on 16 vCPUs (AMD EPYC).", "HSE06-D3(BJ) single point in our DFT code, with a search for lower electronic states (80 atoms): 15 s on one H200.", "ωB97M-V single point in our DFT code, with a search for lower electronic states (80 atoms): 31 s on one H200.", "rev-vdW-DF2 single points on 4 structures in our DFT code, with a search for lower electronic states (102 atoms): 258 s on 16 vCPUs (AMD EPYC).", "RPBE single points on 4 structures in our DFT code, with a search for lower electronic states (102 atoms): 213 s on 16 vCPUs (Intel Xeon).", "HSE06-D3(BJ) single points on 4 structures in our DFT code, with a search for lower electronic states (102 atoms): 78 s on one H200.", "ωB97M-V single points on 4 structures in our DFT code, with a search for lower electronic states (102 atoms): 149 s on one H200.", "r²SCAN+rVV10 force constants by finite differences in our DFT code, 5 runs (80 to 102 atoms): 223 to 858 s each on 16 vCPUs (AMD EPYC).", "r²SCAN+rVV10 force constants by finite differences in our DFT code, 2 runs (14 to 22 atoms): 209 to 260 s each on 8 vCPUs (AMD EPYC).", "single points of a molecule or a capped cluster in HSE06-D3(BJ), ωB97M-V, r²SCAN+rVV10, in a triple-zeta basis, in our DFT code, 7 runs (14 to 36 atoms): 7 to 70 s each on 8 vCPUs (AMD EPYC, Intel Xeon).", "CCSD(T) of a molecule or a capped cluster in a triple-zeta basis, with MP2 in a quadruple-zeta one, in our DFT code, 2 runs (14 atoms): 36 to 57 s each on 8 vCPUs (AMD EPYC, Intel Xeon).", "CCSD(T) of a molecule or a capped cluster in a triple-zeta basis, with MP2 in a quadruple-zeta one, in our DFT code, 2 runs (22 atoms): 127 to 138 s each on 16 vCPUs (AMD EPYC).", "CCSD(T) of a molecule or a capped cluster in a triple-zeta basis, with MP2 in a quadruple-zeta one, in our DFT code, 3 runs (36 atoms): 347 to 455 s each on 32 vCPUs (AMD EPYC)."]}